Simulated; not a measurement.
{"formula": "BaAuP", "space_group": "P6_3/mmc", "property": "electric field gradients and quadrupole couplings", "method": {"name": "r²SCAN+rVV10", "program": "dft", "known_error": "These runs use's own PAW data, which differ from the ground state's."}, "notes": ["The gradients are for atoms at rest. Vzz is the tensor's principal value of largest size. A coupling is the size of eQVzz/h, for the isotope's tabulated quadrupole moment Q (Stone, IAEA, INDC(NDS)-0833, 2021).", "Spin–orbit coupling is left out, which can move the gradients at and beside Au. In our tests it moved some heavy elements' by next to nothing, and Bi's in Bi₂Se₃ by over half."], "caution": "Some of these results are doubtful; see the notes after them.", "structure": {"cell": {"a": 4.408, "c": 9.037}, "sites": [["Ba", "2a", 0, 0, 0], ["Au", "2c", "1/3", "2/3", 0.25], ["P", "2d", "1/3", "2/3", 0.75]], "relaxed_in": "r²SCAN+rVV10", "starting_structure": "a calculated one from the Materials Project"}, "values": {"sites": {"Ba": {"Vzz_1e21_V_per_m2": -5.15, "asymmetry": 0.0, "isotope": "137Ba", "quadrupole_coupling_size_MHz": 29.4, "highest_NQR_line_MHz": 14.7}, "Au": {"Vzz_1e21_V_per_m2": 56.5, "asymmetry": 0.0, "Vzz_axis": "along c", "isotope": "197Au", "quadrupole_coupling_size_MHz": 747, "highest_NQR_line_MHz": 374}, "P": {"Vzz_1e21_V_per_m2": -7.58, "asymmetry": 0.0}}}, "ground_state": {"method": "r²SCAN+rVV10", "program": "dft", "energy_above_hull_meV_per_atom": 0, "magnetic_order": "none"}, "notes_on_the_results": {"notes": ["By Löwdin's projections in the DFT code, Au's d orbitals hold 9.62 electrons, and dxy + dx²−y² − (dxz + dyz)/2 − dz² is −0.03, with z along the axis of Vzz. These counts move charge from anions to cations, so they compare only between sites with like neighbours, and to about 0.03 electron. A positive imbalance makes Vzz more positive, but uneven p orbitals, which aren't counted, often outweigh it.", "The gradient at Au is less sure than the known error says. Those of linear gold(I) were 11 to 38% too small, and those of square-planar gold(III) up to 1.9 mm/s off, most of all where the measured one is near zero.", "At Ba and P, a coarser mesh of k-points may change the gradient by up to a quarter, or by 0.04 × 10²¹ V/m² where it is small."]}, "run_times": {"this_property": ["r²SCAN+rVV10 single point with electric field gradients (6 atoms, 3,249 k-points): 35 s on 4 vCPUs (Intel Xeon).", "r²SCAN+rVV10 single point with electric field gradients on a coarser k-mesh as a check (6 atoms, 1,575 k-points): 26 s on 4 vCPUs (Intel Xeon).", "r²SCAN+rVV10 single point (6 atoms, 726 k-points): 7 s on 4 vCPUs (AMD EPYC).", "Together these used 4.5 vCPU-minutes."]}}